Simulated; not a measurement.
{"formula": "K3B6O10Br", "space_group": "R3m", "property": "an insulator's quasiparticle gap, as photoemission measures it", "method": {"name": "G₀W₀, starting from the crystal as relaxed in r²SCAN", "program": "dft", "settings": {"start": "r²SCAN"}, "as_run": ["G₀W₀ from r²SCAN, by the DFT code, on the structure that r²SCAN relaxed in the DFT code, with the screening's full dependence on frequency and without spin–orbit coupling or phonons."], "by_quantity": ["band gap, least direct gap: G₀W₀ from r²SCAN"], "in_general": "One step of many-body perturbation theory corrects a starting functional's band edges for screened exchange and correlation. Excitons, phonons and spin–orbit coupling, which usually lower absorption edges, are left out. Started from r²SCAN it averaged 0.1 eV above 24 simple solids' measured gaps, and started from HSE06 0.3, scattering by 0.2. From r²SCAN, shallow filled d levels left gaps too narrow, by 1.4 eV in CuCl and 0.5 in ZnO, probably partly because our basis is incomplete. The DFT code calculates the quasiparticle levels. Our own scripts extrapolate them in plane waves and k-points, interpolate the corrections onto the crystal's denser bands, and for heavy atoms may estimate spin–orbit coupling from its effect in r²SCAN.", "caveats": ["Leaving out phonons usually makes such a gap too wide, but G₀W₀ itself can fall short here, and the two errors then partly cancel: against measured gaps with the phonons' narrowing removed, G₀W₀ from r²SCAN was 0.3 eV too narrow in MgO and 0.9 in LiF."]}, "notes": ["G₀W₀ from r²SCAN, by the DFT code, on the structure that r²SCAN relaxed in the DFT code, with the screening's full dependence on frequency and without spin–orbit coupling or phonons."], "values": {"band_gap_by_G₀W₀_from_r²SCAN_in_eV": 8.57, "least_direct_gap_by_G₀W₀_from_r²SCAN_in_eV": 8.57, "excess_of_the_least_direct_gap_over_the_band_gap_by_G₀W₀_from_r²SCAN_in_eV": 0}, "structure": {"cell": {"a": 10.114, "c": 8.859}, "sites": [["K", "9b", 0.1527, 0.8473, 0], ["B", "9b", 0.1501, 0.8499, 0.5538], ["B", "9b", 0.2461, 0.7539, 0.3359], ["O", "3a", 0, 0, 0.6624], ["O", "9b", 0.2222, 0.7778, 0.4928], ["O", "18c", 0.1002, 0.4328, 0.2572], ["Br", "3a", 0, 0, 0.2205]], "relaxed_in": "r²SCAN", "starting_structure": "a measured one from the Crystallography Open Database"}, "notes_on_the_results": {"notes": ["Band gap by G₀W₀: 8.57 eV, direct, at Γ. Other k-points, in another valley or along a flat band, lie so near an edge in energy that whether the gap is direct is too close to tell. Taken at face value, the valence band is 0.02 eV lower at a point near k = (0.25, 0.25, 0) than at Γ. Here k is in the reciprocal axes of the conventional cell.", "In r²SCAN, G₀W₀'s two edge states lie 5.93 eV apart. With bare exact exchange in place of r²SCAN's exchange and correlation they would lie 13.5 eV apart, so screening takes back 4.9 eV. The quasiparticles' weights Z are 0.83 at the top and 0.88 at the bottom.", "Convergence: 32 k-points, with the screening and the empty bands cut off at 100 eV, give an unconverged 8.31 eV. Extrapolating the mesh, from 16 and 32 points, changes that by −0.01 eV. Extrapolating the basis, by runs with harder PAW files and cutoffs of up to 260 eV on a coarser mesh, and by a remainder that is fitted to higher cutoffs in small cells, changes it by +0.28 eV. The numerical error is about ±0.06 eV, mostly from the basis.", "Leaving out phonons usually makes such a gap too wide, but G₀W₀ itself can fall short here, and the two errors then partly cancel: against measured gaps with the phonons' narrowing removed, G₀W₀ from r²SCAN was 0.3 eV too narrow in MgO and 0.9 in LiF. Spin–orbit coupling narrows r²SCAN's gap by 0.12 eV, and with its effect on each edge G₀W₀ would give about 8.46 eV."], "on_the_method": {"caveats": ["The numerical error is about ±0.06 eV, mostly from the basis."], "uncertainty_of_the_calculation": {"band gap": "0.06 eV"}}}, "run_times": {"this_calculation": ["G₀W₀@r²SCAN quasiparticle energies with their ground state, 4 runs (20 atoms): from 10 s (4 k-points, 650 bands, 100 eV screening cutoff) to 33 s (16 k-points, 650 bands, 100 eV screening cutoff) on 4 vCPUs (AMD EPYC), summing to 89 s.", "G₀W₀@r²SCAN quasiparticle energies with their ground state, 2 runs (20 atoms): 18 s (32 k-points, 650 bands, 100 eV screening cutoff) and 20 s (4 k-points, 2,551 bands, 260 eV screening cutoff) on 16 vCPUs (AMD EPYC).", "r²SCAN single point with band energies, 2 runs (20 atoms, 54 k-points): 8 s (bands at 4 k-points) and 8 s (bands at 1 k-point) on 4 vCPUs (AMD EPYC).", "r²SCAN+SOC single point with band energies (20 atoms, 54 k-points, with a search for the band edges over many further k-points): 68 s on 16 vCPUs (Intel Xeon).", "Together these used 35 vCPU-minutes."]}}